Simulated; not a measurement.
{"formula": "Sc5Co4Au", "space_group": "P4/mmm", "property": "magnetic moments under pressure", "method": {"name": "r²SCAN, from cells of slightly less and more volume with the shape and atoms relaxed, at 0 K", "program": "dft", "known_error": "In our tests of r²SCAN on three strongly magnetic metals, the net moment's fall with pressure was within 12% of the measured one in two of them, but three times too small in YFe₂, and in 29 crystals whose d ln m/d ln V was 1 or more, another meta-GGA found no magnetic order in half, and typically differed by a factor of two in the rest."}, "notes": ["The values leave out spin–orbit coupling.", "The remaining notes are on the crystal's structure and ground state.", "r²SCAN puts the magnetic metals Cr, Fe and Co too low in energy beside many of their compounds, so one that has been made can seem unstable, most of all where that element is among its competing phases.", "r²SCAN can give a metal moments that are too large, or that the real one lacks, and can choose the wrong order."], "caution": "The crystal's structure or ground state is in some doubt; see the notes after the results.", "values": {"log_moment_slope_with_log_volume": 1.8, "hydrostatic_bulk_modulus_GPa": 103}, "structure": {"cell": {"a": 3.169, "c": 16.251}, "sites": [["Sc", "1a", 0, 0, 0], ["Sc", "2g", 0, 0, 0.1918], ["Sc", "2g", 0, 0, 0.3841], ["Co", "2h", 0.5, 0.5, 0.0968], ["Co", "2h", 0.5, 0.5, 0.2923], ["Au", "1d", 0.5, 0.5, 0.5]], "relaxed_in": "r²SCAN", "starting_structure": "a calculated one from the Open Quantum Materials Database"}, "ground_state": {"method": "r²SCAN", "program": "dft", "energy_above_hull_meV_per_atom": 4, "magnetic_order": "antiferromagnetic", "kind_of_order_is_decided_in_this_method": false}, "notes_on_the_results": {"notes": ["With 2% less and more volume (steps of 0.02 in ln V), and the shape and atoms relaxed, in the same magnetic order, the pressure changes by +2.15 and −1.97 GPa, which is a bulk modulus of 103 GPa. Each 1% of volume changes a by 0.35% and c by 0.31%.", "The integral of the spin density's size, which is 0.90 μB per atom, changes by −3.63% when squeezed and by +3.57% when stretched, so d ln m/d ln V is 1.80.", "The remaining notes are on the crystal's structure and ground state.", "The magnetic order is undecided, since the lowest states are too close to rank with confidence.", "A further run with spin–orbit coupling ended with markedly other moments than the ground state's, which may or may not be the coupling's doing."]}, "run_times": {"this_property": ["r²SCAN relaxation in a fixed cell, 5 runs (20 atoms, 256 k-points, spin-polarised): from 52 s (3 steps) to 93 s (4 steps) on 16 vCPUs (AMD EPYC), summing to 6.2 min."]}}